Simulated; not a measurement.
{"formula": "Y3Ga5O12", "space_group": "Ia-3d", "property": "band gap under pressure", "method": {"name": "r²SCAN, from cells of slightly less and more volume with the shape and atoms relaxed, at 0 K", "program": "dft", "known_error": "In our tests of r²SCAN on nine mostly stiff crystals without moments, the gap's dE/d ln V was on average 1.0 eV from the measured one and its dE/dP 7 meV per GPa, though a soft crystal's error per GPa can be many times that."}, "notes": ["The remaining notes are on the crystal's structure and ground state.", "The gap in r²SCAN is typically 20 to 30% too narrow, by our tests."], "values": {"gap_slope_with_pressure_meV_per_GPa": 38.1, "gap_slope_with_log_volume_eV": -6.69, "least_direct_gap_slope_with_log_volume_eV": -6.69, "hydrostatic_bulk_modulus_GPa": 176}, "measured": ["Measured: bulk modulus 175 GPa (garnet, single crystal, from measured elastic constants, Brillouin scattering)."], "structure": {"cell": {"a": 12.282}, "sites": [["Y", "24c", 0.125, 0, 0.25], ["Ga", "16a", 0, 0, 0], ["Ga", "24d", 0.375, 0, 0.25], ["O", "96h", 0.0276, 0.0552, 0.6499]], "relaxed_in": "r²SCAN", "starting_structure": "a measured one from the Crystallography Open Database"}, "ground_state": {"method": "r²SCAN", "program": "dft", "energy_above_hull_meV_per_atom": 0, "band_gap_eV": 4.27, "magnetic_order": "none"}, "notes_on_the_results": {"notes": ["With 2% less and more volume (steps of 0.02 in ln V), and the shape and atoms relaxed, the pressure changes by +3.68 and −3.35 GPa, which is a bulk modulus of 176 GPa.", "The r²SCAN gap changes by +132 meV when squeezed and by −136 meV when stretched, so dE/d ln V is −6.69 eV and dE/dP is 38.1 meV per GPa.", "The gap stays direct, so the least direct gap has nearly the same slope."]}, "run_times": {"this_property": ["r²SCAN relaxation in a fixed cell, 3 runs (80 atoms, 4×4×4 k-mesh): from 26 s (1 step) to 60 s (4 steps) on 16 vCPUs (AMD EPYC), summing to 2.3 min.", "r²SCAN single point with band energies, 3 runs (80 atoms, 3×3×3 k-mesh, bands at 16 k-points): 24 to 26 s each on 16 vCPUs (AMD EPYC), summing to 75 s.", "Together these used 57 vCPU-minutes."]}}